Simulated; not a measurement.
{"formula": "CsF", "space_group": "Fm-3m", "property": "Seebeck coefficient against doping and temperature", "of": {"carriers": "holes"}, "method": {"name": "Boltzmann equation at a constant relaxation time, on r²SCAN's bands with spin–orbit coupling", "program": "The DFT code and BoltzTraP2 26.3.1", "known_error": "In our only tests with gaps over 1 eV in r²SCAN, on three oxides and TiCoSb, whose gaps reach 2.2 eV, it fell short of all 14 measured coefficients, typically by a third."}, "notes": ["BoltzTraP2 interpolated the bands from 130 k-points that symmetry leaves distinct, and misses further points near the edges by about 1 meV.", "Each mass is that of one parabolic band with as many holes and the same conductivity or Seebeck coefficient.", "While one sign of carrier conducts, the coefficient depends on how the relaxation time changes with energy, and not on its length. The second set of values has scattering in proportion to the density of states, which in doped crystals missed measurements by more, nearly always falling short, and sometimes had the wrong sign.", "Doping only moves the Fermi level in the static crystal's bands, which is crude at 10²¹ per cm³. Phonon drag and polarons are left out, and whether the crystal can be so doped or so heated isn't calculated.", "The remaining notes are on the crystal's structure and ground state.", "The gap of a halide in r²SCAN is typically 25 to 35% too narrow, by our tests."], "caution": "Some of these results are doubtful; see the notes after them.", "values": {"net_doping_per_cm3": [1e+18, 1e+19, 1e+20, 1e+21], "seebeck_coefficient_microvolt_per_K": {"300 K": [756, 558, 361, 175], "600 K": [855, 657, 459, 266], "900 K": [913, 715, 517, 321]}, "seebeck_coefficient_with_scattering_by_density_of_states_microvolt_per_K": {"300 K": [692, 494, 299, 125], "600 K": [789, 591, 393, 202], "900 K": [850, 652, 454, 260]}, "conductivity_over_relaxation_time_1e18_per_ohm_m_s": {"300 K": [0.013, 0.13, 1.3, 12], "600 K": [0.011, 0.11, 1.1, 11], "900 K": [0.0096, 0.096, 0.96, 9.4]}, "fermi_level_below_the_valence_band_top_eV": {"300 K": [-0.16, -0.1, -0.04, 0.03], "600 K": [-0.38, -0.27, -0.15, -0.02], "900 K": [-0.63, -0.45, -0.28, -0.09]}, "conductivity_mass_in_electron_masses": {"300 K": [2.2, 2.2, 2.2, 2.3], "600 K": [2.6, 2.6, 2.6, 2.7], "900 K": [2.9, 2.9, 2.9, 3.0]}, "seebeck_mass_in_electron_masses": {"300 K": [7.6, 7.6, 7.7, 7.7], "600 K": [8.2, 8.2, 8.2, 8.3], "900 K": [8.6, 8.6, 8.6, 8.7]}, "highest_power_factor_over_relaxation_time_1e10_W_per_m_K2_s": {"300 K": 38, "600 K": 75, "900 K": 97}, "doping_at_that_power_factor_per_cm3": {"300 K": 1e+21, "600 K": 1e+21, "900 K": 1e+21}, "seebeck_coefficient_at_that_power_factor_microvolt_per_K": {"300 K": 175, "600 K": 266, "900 K": 321}, "gap_of_these_bands_eV": 6.12}, "structure": {"cell": {"a": 6.012}, "sites": [["Cs", "4a", 0, 0, 0], ["F", "4b", 0.5, 0.5, 0.5]], "relaxed_in": "r²SCAN", "starting_structure": "a measured one from the Crystallography Open Database"}, "ground_state": {"method": "r²SCAN", "program": "dft", "energy_above_hull_meV_per_atom": 0, "magnetic_order": "none"}, "notes_on_the_results": {"notes": ["The bands have a gap of 6.12 eV, against a gap of 6.14 eV without spin–orbit coupling.", "Within 0.3 eV of their top, the valence bands have maxima at X (3 valleys), at X (3 valleys, 0.14 eV lower), at W (6 valleys, 0.17 eV lower) and at X (3 valleys, 0.30 eV lower). Valleys with a barrier of under 15 meV between them count as one.", "The highest power factor is sought among the dopings of 10¹⁷ to 10²¹ per cm³ that give the coefficient the carriers' own sign, and leave the Fermi level within 0.5 eV of the gap. At 300, 600 and 900 K it is still rising at one of those limits."]}, "run_times": {"this_property": ["r²SCAN+SOC single point with band energies, 3 runs (2 atoms, 6×6×6 k-mesh): from 5 s (bands at 13 k-points) to 8 s (bands at 114 k-points) on 4 vCPUs (Intel Xeon), summing to 19 s.", "BoltzTraP2, band interpolation and Boltzmann transport (2 atoms, 4 bands, 130 irreducible k-points): 8 s on 4 vCPUs (Intel Xeon).", "BoltzTraP2, band interpolation and search for valleys (2 atoms, 4 bands, 130 irreducible k-points): 4 s on 4 vCPUs (Intel Xeon).", "Together these used 2.1 vCPU-minutes."]}}